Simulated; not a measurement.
{"formula": "Ba3GeSe4", "space_group": "Pm", "property": "Bader charges", "method": {"name": "r²SCAN+rVV10, with Bader's analysis of the density", "program": "our DFT code", "known_error": "In our tests on over 100 crystals, our DFT code's and VASP's mean charges of an element differed by 0.01 e in the median, and by about 0.3 e at most, in perchlorates, where our DFT code's match a calculation with all the electrons."}, "notes": ["Sites are numbered by element in the order of the structure's list, and are given only where an element's atoms differ by 0.05 e or more.", "A Bader charge is not an oxidation state: in a salt it's usually smaller, and in an alloy it also counts how the atoms share the space.", "Our own script averages the atoms' charges, and gives any maximum of the density on a bond between two like atoms of a non-metal or metalloid to those atoms.", "The remaining notes are on the crystal's structure and ground state.", "The gap in r²SCAN+rVV10 is typically 20 to 30% too narrow, by our tests."], "structure": {"cell": {"a": 4.621, "b": 4.576, "c": 12.586, "beta": 95.28}, "sites": [["Ba", "1a", 0, 0, 0], ["Ba", "1a", 0.1408, 0, 0.546], ["Ba", "1b", 0.5699, 0.5, 0.2705], ["Ge", "1b", 0.4637, 0.5, 0.7827], ["Se", "1a", 0.0655, 0, 0.2566], ["Se", "1a", 0.7411, 0, 0.7574], ["Se", "1b", 0.5001, 0.5, 0.9887], ["Se", "1b", 0.6296, 0.5, 0.5172]], "relaxed_in": "r²SCAN+rVV10", "starting_structure": "a calculated one from the Open Quantum Materials Database"}, "values": {"mean_charges_e": {"Ba": 1.43, "Ge": 0.61, "Se": -1.23}, "charges_of_unlike_sites_e": {"Se1": -1.43, "Se2": -0.93, "Se3": -1.2, "Se4": -1.35}, "mean_basin_volumes_Å3": {"Ba": 28.0, "Ge": 25.1, "Se": 39.0}}, "ground_state": {"method": "r²SCAN+rVV10", "program": "our DFT code", "energy_above_hull_meV_per_atom": 123, "magnetic_order": "none"}, "run_times": {"this_property": ["Our DFT code, r²SCAN+rVV10 single point with Bader charges (8 atoms, 168 k-points): 42 s on 4 vCPUs (AMD EPYC)."]}}